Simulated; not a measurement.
{"film": "amorphous In–Zn oxide (In:Zn = 1:5)", "defect": "an added H₂ molecule", "series": "H₂ molecules in amorphous In–Zn oxide (In:Zn = 1:5), from site to site", "method": "Plane-wave PAW DFT in our DFT code, at the one k-point (¼, ¼, ¼) and at the film's own fixed lattice. r²SCAN found the structures, with the middle of a smooth cutoff at 330 eV in the searches and then at 540 eV. HSE06, DD-PBE0 and HISS are single points at those structures, at 510 eV. DD-PBE0 has 1/ε∞ = 0.253 of exact exchange, by the film's calculated ε∞, and HISS is a double range-separated hybrid. An even number of electrons was relaxed without spin, and then tested for a lower magnetic state in r²SCAN, but in the hybrids only at saddles with a narrow gap. \"HSE06, relaxed\" is no single point, but has each structure converged again in HSE06. At each charge DFT relaxed starting structures about the site, and for a full shell that stayed there a learned potential proposed more. The lowest form at the site was taken, which needn't be the lowest in the cell. Where hops were searched, it then settled, step by step, into any lower minimum that it reaches with its electrons kept, either over less than 0.2 eV or, if that minimum is no hop away, by a way no higher than its lowest hop. Values are for the settled form unless they say otherwise. Only intact H₂ was searched, and a split pair may lie lower. Its turning is treated as a harmonic vibration, which is crude in a wide void. A formation energy has the Fermi level at the conduction edge, counts O from ½O₂ and H from ½H₂ at rest, and has Kumagai and Oba's correction for a charge's images. A level (q/q′) is the Fermi level at which those charges tie. Levels are counted from the same method's conduction edge in the perfect cell, with its atoms at rest, so a negative one is in the gap and a positive one in the band. That edge is at Γ, from a 2×2×2 mesh. Electrons that spread over more than a quarter of the atoms are the band's, and give no value. Atoms' shares and charges, lengths and harmonic wavenumbers are r²SCAN's. A free energy adds the ideal gas and three modes for each atom that comes or goes, and no other change in the film's vibrations or edges. To see whether the glass itself had relaxed, each full shell's form was undone, with any missing O put back in the best of up to 25 holes. A form one hop away wasn't, and may include such a gain. It's the end of one of the lowest few hops, and others may end lower. In, Ga and Zn count as bonded to O within 2.65, 2.35 and 2.5 Å, and to H within 2.45, 2.2 and 2.25. A bond to O is broken or made if it passes that by 0.15 Å on both sides. Coordinates are in Å from the O, the vacant site, the H or the middle of two H.", "film's_making": "The film is modelled by 6 cubic, periodic and stoichiometric cells of 150 atoms, with no surface and no hydrogen of their own. A learned potential cooled each from a melt, at 30 K/ps from 1,900 to 700 K, at no pressure. Most compositions were cooled more slowly, but those like this one then tend to crystallise. 2 more of this film's cells were dropped for beginning to crystallise. r²SCAN relaxed the cells to zero pressure, though a cube keeps a shear stress of about 1 GPa, and aged them: it put a vacancy (neutral, and +2) or a proton at each O, or a hydride beside each metal atom, relaxed, undid that and relaxed again, and kept any form that was over 0.04 eV lower with no O–O or metal–metal bond. A wider search can still find lower ones. A sputtered or ALD film isn't made so, and its structure may differ.", "known_errors": "At 34 sites r²SCAN's search was repeated with twice the effort and another seed. Of their 60 forms, 49 kept their energy within 0.05 eV. Seven came out lower, by up to 0.4 eV (about 30% of r²SCAN's gap), and four higher, by up to 0.75. Forms in five compositions were relaxed again in cells eight times as large, in r²SCAN at the lower cutoff and with no new search. Some bare vacancies then gave their electrons to the band, and fell by 0.4 to 1.5 eV (30% of r²SCAN's gap or more), so the small cell can hold forms that a film wouldn't. They were all three neutral ones whose filled level lay within 0.3 eV of the conduction edge, three of 13 from there to 0.7, and seven of nine at +1 within 0.6, but none of 13 deeper forms. With electrons kept at the defect, 39 levels moved by 0.05 eV (root mean square; 4% of that gap), and 81 formation energies by 0.06, but 20 others, in which more than five atoms move over 0.5 Å, by 0.18 (15%). At the same structures, 16 r²SCAN levels differed in VASP by 0.04 eV, and 40 formation energies by 0.07 (root mean squares; 3 and 5% of the gap). From each method's conduction edge, 29 levels lay on average 0.57 eV higher in r²SCAN than in the RPA with G₀W₀'s edge, and 0.40 higher in HSE06 (19 and 14% of G₀W₀'s gap). DD-PBE0's and HISS's differed from the RPA's by 2 and 5% of it (root mean squares), though their gaps are 17% wider.", "lab_check": "We found no measured energy of H₂ in such a film, so that is unchecked. In crystalline ZnO, r²SCAN's harmonic H–H stretch was 1.4% under the one that measured lines imply.", "cell": {"atoms": "In12 Zn60 O78", "side_Å": 12.31, "film's_density_g/cm³": 5.92}, "site": "cell 1, site 123, an O that was chosen beside its cell's widest void", "cell's_gap_eV": {"r²SCAN": 0.92, "HSE06": 2.04, "DD-PBE0": 2.76, "HISS": 2.92, "HSE06, relaxed": 2.07}, "charges": [{"charge": "0", "starting_structures": "33", "hydrogen_is": "one H on metal and a hydroxyl", "hydrogen": [{"nearest_O_Å": 0.988, "next_O_Å": 2.84, "between_those_O_Å": 3.01, "nearest_O's_metals": "Zn at 2.01 Å (4 O), Zn at 2.09 Å (4 O), In at 2.24 Å (5 O)", "other_H_Å": 1.502, "Bader_charge_e": 0.57}, {"nearest_O_Å": 2.455, "its_metals": "Zn at 1.62 Å (3 O)", "other_H_Å": 1.502, "Bader_charge_e": -0.45}], "from_the_chosen_site_Å": 3.04, "film's_change": {"furthest_move": "O by 1.93 Å", "move_over_0.5_Å": "1 O", "bonds_broken": "1 Zn–O", "bonds_made": "1 Zn–O"}, "atoms_within_3.5_Å_xyz": "H -0.05 -0.21 -0.72; H 0.05 0.21 0.72; O -0.41 -0.60 -1.55; Zn 0.14 -1.18 1.55; Zn -2.03 -1.55 -0.63; In -0.45 2.74 0.52; O -0.94 -2.62 0.56; O -1.79 2.02 -1.03; Zn 1.08 -1.59 -2.48; O 2.87 0.83 1.05; Zn -2.95 1.26 0.51; In -1.34 1.02 -2.78; O 0.69 2.36 2.32; O -0.49 -0.53 3.36; O -3.40 -0.52 0.22", "H's_wavenumbers_cm⁻¹": [3232, 1487, 991, 955, 834, 488], "formation_energy_eV": {"r²SCAN": -0.56, "HSE06": -0.59, "DD-PBE0": -0.61, "HISS": -0.81, "HSE06, relaxed": -0.59}, "to_add_for_a_free_energy_eV": {"for its H, against 0.05 bar of H₂": {"100 °C": 0.73, "250 °C": 0.97, "400 °C": 1.21}}}], "notes": ["At charge 0, it settled outside the places or the bonding that were searched, and the values are for where it went.", "At charge 0, the film doesn't go back once the defect is undone, but in r²SCAN stays 0.21 eV over where it began."], "note_on_the_runs": "A run of rough relaxations has up to four, with the time of all and the steps of the longest.", "run_times": ["rough r²SCAN relaxations of a search, in our DFT code, 11 runs (150 to 152 atoms): 51 to 791 s each on 4 vCPUs (AMD EPYC, Intel Xeon).", "relaxations with a learned potential, and not DFT (152 atoms): 4 s on one shared H100.", "r²SCAN relaxation and single point, in our DFT code, 2 runs (150 to 152 atoms): 307 to 450 s each on 8 vCPUs (Intel Xeon).", "single points in HSE06, DD-PBE0, HISS, with the search for lower states, in our DFT code (152 atoms): 597 s on 16 vCPUs (AMD EPYC).", "HSE06 relaxation and single point, in our DFT code (152 atoms): 393 s on 16 vCPUs (AMD EPYC).", "r²SCAN force constants by finite differences, in our DFT code (152 atoms): 715 s on 8 vCPUs (Intel Xeon).", "the molecule H₂ in each method, in our DFT code (2 atoms): 64 s on one H200.", "rough r²SCAN relaxations of a search, in our DFT code (150 atoms): 7 s on one H200.", "r²SCAN relaxation and single point, in our DFT code (150 atoms): 10 s on one H200.", "single points in HSE06, DD-PBE0, HISS, with the search for lower states, in our DFT code (150 atoms): 33 s on one H200.", "HSE06 relaxation and single point, in our DFT code (150 atoms): 16 s on one H200.", "single points in r²SCAN, HSE06, DD-PBE0, HISS, with the search for lower states, in our DFT code (150 atoms): 91 s on one H200.", "single points in HSE06, with the search for lower states, in our DFT code (150 atoms): 30 s on one H200."]}